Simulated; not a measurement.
{"formula": "Sr2Zr3O8", "space_group": "C2/m", "property": "point defect", "of": {"defect": "Sr on Zr's site", "site": ["Zr", "4h", 0, 0.2631, 0.5]}, "method": {"name": "r²SCAN supercell at one k-point, searched from several starting structures in PBEsol, corrected for its size, and set against HSE06's band edges", "program": "VASP 6.6.1, with our DFT code for the band edges and the permittivity, and pydefect 0.10.1 for the correction", "known_error": "This sort of defect wasn't checked systematically, but donors' levels deeper than 0.1 eV were 0.4 eV from measured ones on average, and anion vacancies' 0.6 eV, and localised holes were up to 0.8 eV too deep; formation energies were 0.5 eV off for Schottky and Frenkel pairs, nearly all in halides, and a like calculation of neutral oxygen vacancies was 0.8 eV off."}, "notes": ["The remaining notes are on the crystal's structure and ground state.", "The gap in r²SCAN is typically 20 to 30% too narrow, by our tests."], "caution": "Some of these results are doubtful; see the notes after them.", "values": {"host_band_gap_eV": 5.5, "stable_charges": [3, 2, -1, -2], "transition_levels": [{"charges": "+3/+2", "above_valence_band_eV": 0.48, "below_conduction_band_eV": 5.03}, {"charges": "+2/-1", "above_valence_band_eV": null, "below_conduction_band_eV": null}, {"charges": "-1/-2", "above_valence_band_eV": 1.66, "below_conduction_band_eV": 3.84, "kind": "hole localised at the defect"}], "formation_energy_with_fermi_level_at_valence_band_top_eV": {"+3": 2.68, "+2": 3.15, "+1": 4.09, "0": 5.07, "-1": 5.39, "-2": 7.05}, "formation_energy_with_fermi_level_in_mid_gap_eV": 1.55, "growth_for_these_energies": {"favours_the_defect": "most", "chemical_potentials_from_elements_at_0_K_eV": {"Sr": -5.61, "Zr": -9.05}, "in_equilibrium_with": ["the phases into which the crystal would decompose, in its place", "O₂ gas at 1000 K and 1 bar", "solid SrZrO₃ from the Materials Project", "solid Sr₂Zr₇O₁₆ from the Materials Project"]}, "opposite_growth": {"chemical_potentials_from_elements_at_0_K_eV": {"Sr": -1.27, "Zr": -0.37}, "in_equilibrium_with": ["the phases into which the crystal would decompose, in its place", "solid SrZrO₃ from the Materials Project", "solid Sr₂Zr₇O₁₆ from the Materials Project", "solid ZrO (structure by analogy)"], "adds_to_formation_energy_eV": 4.34}, "unpaired_electrons": {"+3": 1, "+2": 0, "-1": 1, "-2": 0}, "capture_of_a_carrier": {"charge_before": -1, "captures": "electron", "zero_phonon_line_eV": 3.84, "relaxation_energy_eV": 1.29, "mean_phonon_energy_meV": 48, "huang_rhys_factor": 26.8, "classical_barrier_to_nonradiative_capture_eV": 1.27, "emission_peak_if_radiative_eV": 2.55, "emission_width_at_300_K_eV": 0.69}}, "structure": {"cell": {"a": 11.857, "b": 6.581, "c": 5.492, "beta": 110.93}, "sites": [["Sr", "4i", 0.2801, 0, 0.842], ["Zr", "2a", 0, 0, 0], ["Zr", "4h", 0, 0.2631, 0.5], ["O", "4i", 0.0966, 0, 0.4079], ["O", "4i", 0.3972, 0, 0.5465], ["O", "8j", 0.1037, 0.2163, 0.8916]], "relaxed_in": "r²SCAN", "starting_structure": "a guess, made by putting other elements into a structure that a learned potential had relaxed, and scaling its cell"}, "ground_state": {"method": "r²SCAN", "program": "our DFT code", "energy_above_hull_meV_per_atom": 62, "magnetic_order": "none"}, "notes_on_the_results": {"notes": ["Charges from +4 to −2 were calculated, in a supercell of 65 atoms whose images lie 10.0 Å apart. There, at one mean-value k-point, away from Γ, VASP relaxed 34 defect structures with PBEsol, and then, with r²SCAN, the best at each charge that the defect held. A relaxation stops, often at its first step in the second functional, once it is predicted to gain under 4 meV more in the first or 8 meV in the second, and that gain is counted. One that runs out of steps may have up to 50 meV left. The size correction (after Kumagai and Oba) uses a static permittivity of 9.8 to 19.8 by axis. Of two sites it is on the one that is lowest at a charge of −2, by 0.30 eV in PBEsol. Its other charges were started only there, and on another site its levels may differ.", "Aligned by the mean electrostatic potential, HSE06's valence-band top lies 0.73 eV below r²SCAN's, and its conduction-band bottom 0.35 eV above r²SCAN's, whose gap is 4.42 eV with the supercell's settings. Unless it is said below, a deep level stays put while those edges move, so its depth changes by that edge's shift.", "The level (+2/−1) isn't settled, since if the localised hole comes out too deep, it comes out too near the valence band. The crossing (+2/−2) doesn't depend on that, and lies 0.97 eV above the valence-band top. At the level (−1/−2) the hole is localised on a single O (one with 2 Sr and 1 Zr neighbours). Its energy is taken from the orbital that it empties, in the distorted cell with that orbital filled, since r²SCAN would spread it out, and moves with the valence-band top from r²SCAN to HSE06.", "At a charge of −2, it has 6 O at 2.37 to 2.54 Å, where Zr had 6 O at 2.05 to 2.23 Å. At a charge of +2, it has 5 O at 2.28 to 2.52 Å, where Zr had 6 O at 2.05 to 2.23 Å (of which 1 O is now 2.92 Å away), and lies 0.3 Å off the site, and one O atom has moved 3.2 Å off its site, and two O have formed a bond of 1.46 Å. At a charge of +3, with one unpaired electron and 65% of the atoms' spin on one O, it has 5 O at 2.36 to 2.56 Å, where Zr had 6 O at 2.05 to 2.23 Å (of which 1 O is now 2.92 Å away), and lies 0.5 Å off the site, and one O atom has moved 3.2 Å off its site, and two O have formed a bond of 1.44 Å. At a charge of −1 the defect has the localised hole. 82% of its orbital is on one O. The O's bond to Zr, of 1.96 Å, lengthens by 0.20 Å, and its 2 bonds to Sr, of 2.38 to 2.42 Å, lengthen by between 0.08 and 0.11 Å.", "At a charge of 0 it or the atoms near it can rearrange, but the best such structure that was found misses being stable by 0.43 eV where it comes nearest: it has 6 O at 2.36 to 2.53 Å, where Zr had 6 O at 2.05 to 2.23 Å, and one O atom has moved 2.7 Å off its site, and two O have formed a bond of 1.54 Å.", "These energies put the crystal 62 meV per atom above its competing phases of other formulas, so it is taken as level with them, which narrows the chemical potentials' range or fixes them.", "At a charge of −1 the defect can capture an electron from the conduction-band bottom, which frees 3.84 eV. The atoms then move, by 3.0 amu^½ Å in mass-weighted distance, and give 1.29 eV to phonons, so the emission peaks at 2.55 eV. Of that relaxation, 0.40 eV is the correction for the cell's size, mostly for the ions' polarisation beyond it. The motion and its forces are only those within the cell. By the forces that set off that motion, the phonons' mean energy is 48 meV, and so the Huang–Rhys factor is 27. That makes the band 0.59 eV wide at half its height in the cold, and 0.69 eV at 300 K. The two states' parabolas cross 1.3 eV up, which is the classical barrier to capture without light. Any error in HSE06's gap passes into these energies. Stiff modes rule the phonons' mean energy, so the Huang–Rhys factor is a lower bound. The electron is taken from its band's edge, though by this method it first traps itself in this crystal, by 0.35 eV, which would lower the zero-phonon line by as much. In our tests in GaN, this method's emission peaks were 0.15 to 0.9 eV too low.", "By this method a hole also traps itself in the perfect crystal, by 0.77 eV, so no more than the rest of its depth binds it to the defect.", "These numbers aren't settled, and are only for information. Counted from the valence-band top, the runs put the level (+2/−1) at 0.75 eV.", "O₂ is taken as no richer than at 1000 K and 1 bar, and all else is at 0 K. With the Fermi level less than 1.98 eV below the conduction-band bottom its energy is below zero, so it would form until it had pushed the Fermi level back. No growth is in equilibrium with so unstable a crystal. Its own atoms' chemical potentials are on average 0.06 eV higher than those that are used, and one element's may be many times that, which would shift the formation energies, but not the levels.", "The level (+3/+2) lies inside r²SCAN's own valence band, and would leave the gap if it moved with that edge to HSE06's. By this method, the last hole at a charge of +3 is bound hardly more deeply, if at all, than one that traps itself in the perfect crystal, which gains 0.77 eV with its self-interaction avoided. So it may belong or pass to the host, and that charge may not be stable. This Sr has no valence electron left to give once the defect's charge is −2, so at +2 the further holes are on the host's atoms. Only the nearest neighbours are listed, so longer bonds may be left out. HSE06 often makes so wide a gap too narrow, by a few tenths of an eV or, in the widest, by over 2 eV, so levels may lie further from one edge or both than is given, and one just inside the true gap may be missed. The edges' error also passes into the formation energies of charged states, and of those with a shallow or localised carrier."]}, "run_times": {"this_property": ["Our DFT code, r²SCAN single point (13 atoms, 48 k-points): 6 s on 4 vCPUs (AMD EPYC).", "Our DFT code, HSE06 single point with band energies (13 atoms, 30 k-points, bands at 6 k-points): 82 s on 16 vCPUs (AMD EPYC).", "Our DFT code, r²SCAN single point with band energies (13 atoms, 100 k-points, bands at 4 k-points): 10 s on 4 vCPUs (AMD EPYC).", "Our DFT code, r²SCAN DFPT Γ-point phonons, permittivity and Born charges with their ground state (13 atoms, 48 k-points, further k-points of its own for the field's response): 20 s on 16 vCPUs (AMD EPYC).", "pydefect, finite-size charge corrections, 40 runs: 2 to 6 s each on 4 vCPUs, summing to 99 s.", "Its runs, timed or not, include those on the perfect crystal, and any on an element, but not those behind its hull of competing phases."]}}